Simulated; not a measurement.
{"formula": "Ba4Sr", "space_group": "R-3m", "property": "Bader charges", "method": {"name": "r²SCAN, with Bader's analysis of the density", "program": "our DFT code", "known_error": "In our tests on over 100 crystals, our DFT code's and VASP's mean charges of an element differed by 0.01 e in the median, and by about 0.3 e at most, in perchlorates, where our DFT code's match a calculation with all the electrons."}, "notes": ["Sites are numbered by element in the order of the structure's list, and are given only where an element's atoms differ by 0.05 e or more.", "A Bader charge is not an oxidation state: in a salt it's usually smaller, and in an alloy it also counts how the atoms share the space.", "Our own script averages the atoms' charges, and gives any maximum of the density on a bond between two like atoms of a non-metal or metalloid to those atoms."], "caution": "Some of these results are doubtful; see the notes after them.", "structure": {"cell": {"a": 7.183, "c": 21.975}, "sites": [["Ba", "6c", 0, 0, 0.1986], ["Ba", "6c", 0, 0, 0.3982], ["Sr", "3a", 0, 0, 0]], "relaxed_in": "r²SCAN", "starting_structure": "a calculated one from the Alexandria database"}, "values": {"mean_charges_e": null}, "ground_state": {"method": "r²SCAN", "program": "our DFT code", "energy_above_hull_meV_per_atom": 1, "magnetic_order": "ferromagnetic", "kind_of_order_is_decided_in_this_method": false}, "notes_on_the_results": {"notes": ["A run for this analysis departs from the ground state's: the energy differs by over 25 meV per atom and a moment differs by 0.23 μB. So one of the two isn't converged, or they are in different states. For that reason its figures, which follow, don't count as the crystal's values.", "Bader charges, in e, as each element's mean: Ba +0.16 and Sr −0.64.", "Where an element's atoms differ, their charges by site are: Ba1 +0.07 and Ba2 +0.25.", "The atoms' regions have mean volumes, in Å³, of: Ba 62.3 and Sr 77.9.", "The remaining notes are on the crystal's structure and ground state.", "The magnetic order is undecided, since a rougher run with opposed spins, which are slight within the atomic spheres, ended near or below parallel spins and wasn't followed up. DFT often gives a metal weak moments that the real one lacks, so this one's may not be real.", "A distortion to a lower symmetry strains the crystal by up to 1.5%, which is averaged out in the structure that is given."]}, "run_times": {"this_property": ["Our DFT code, r²SCAN single point with Bader charges (10 atoms, 200 k-points, spin-polarised): 5.1 min on 16 vCPUs (AMD EPYC)."]}}